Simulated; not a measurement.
{"step": "CH2NH2* → CHNH2* + H*", "face": "Cu(111)", "about": "Part of a network of reactions for the thermal atomic layer deposition of Cu on itself. The slab was cut from the crystal at rev-vdW-DF2's lattice (a = 3.608 Å), and is 6.2 Å thick, with its lowest 50% of atoms held. In rev-vdW-DF2's tests of this slab with Cl, CO and an adatom, a finer k-mesh than the energies' moved an energy of adsorption by up to 0.02 eV (1.4%), a wider cell (where the site was the same) by 0.03 eV (2.2%), and more held layers by 0.04 eV (3.0%), where the percentages are of those energies' mean size.", "method": "Plane-wave PAW DFT in our DFT code. rev-vdW-DF2 made the structures and vibrations, from starts that learned potentials proposed, and r²SCAN+rVV10, optB88-vdW and RPBE are single points on those structures. optB88-vdW is close kin to rev-vdW-DF2, so their agreement shows little, and RPBE has no dispersion, so it binds large fragments too weakly. A star marks what is adsorbed. Each fragment is alone in its cell on a clean face, where a film that grows is crowded and rough. Energies are electronic, with no zero-point energy unless they say so. The slab is Cu64, with its lowest 32 atoms held, in a cell of 0.90 nm² by 22.5 Å, with a dipole correction. Its k-mesh is 2×2 shifted for structures and 4×4 shifted for energies, which are extrapolated from a Gaussian smearing of 0.2 eV. Each energy had a search for lower electronic states. rev-vdW-DF2's also tested for a magnet, and the other methods have spin only where it found one. Wavenumbers are with the slab held still, so by the reduced mass the stretch of a bond to one of its atoms is too low, by up to about half where that atom is much the lighter. Reactants and products are each at their lowest found, and apart, from runs that aren't among those timed here. Atoms count as bonded within 1.22 times the sum of their covalent radii plus 0.1 Å, and hollows of different stacking aren't told apart.", "search": "The learned potential PET-MAD began 18 scans and 40 guesses with the bonds half made, and refined the lowest, which it also tried at 24 other places. Another learned potential climbed from 32 copies of the lowest tops. DFT tried 4 of the lowest paths, and a lower one may exist. Moves between sites and conformers are taken to be faster than the step. One calculator jumped between all these structures, which is the likely cause of any warning on its trajectory's energy.", "known_errors": ["Against 15 barriers of small molecules on Ru, Rh, Ir and NiAl, derived from measurements (three are those of functionals that match molecular beams, one of them RPBE), the mean absolute error was 0.41 eV (46% of the mean size) in rev-vdW-DF2, 0.50 (55%) in r²SCAN+rVV10, 0.35 (39%) in optB88-vdW and 0.16 (18%) in RPBE. On average rev-vdW-DF2 put the 7 from the gas 0.56 eV (77%) too low, the 5 splittings on the surface 0.29 eV (31%) too low and the 3 recombinations 0.28 eV (22%) too high. In rev-vdW-DF2, 29 differences between them of over 0.2 eV (0.87 on average) were 58% off, and 86% had the right sign. So rev-vdW-DF2 missed our pass mark (0.2 eV and 25%, with differences under 50% off and 85% right in sign). RPBE met it. Trends between faces are barely tested. No measured case had a halogen, a precursor or a large ligand, or was on Mo or a silicide.", "A random 162 steps were searched again on PET-MAD alone, about three times as hard and from another seed. In rev-vdW-DF2 its top was over 0.1 eV lower (about 14% of a typical barrier) in 24, and that much higher in 11. Only 10 of the lower ones were converged saddles that lead to the products, and those were at most 0.5 eV lower.", "As a test of the program alone, VASP made r²SCAN+rVV10 single points on the same structures for 1099 steps of smaller fragments without spin. Its barriers differed from our DFT code's by a mean 0.004 eV (0.6% of their mean size), and by at most 0.03."], "outcome": "The top is a saddle that was converged on DFT's forces, with a negative curvature along its mode. DFT relaxations from its two sides gave the structures before and after it. Those could stop at 0.05 eV/Å, so either may be a shelf and no true minimum.", "top_above_the_reactants_eV": {"rev-vdW-DF2": 1.05, "r²SCAN+rVV10": 1.1, "optB88-vdW": 1.1, "RPBE": 0.99, "range": "0.11 eV, 10% of their mean size (0.05 eV without RPBE)"}, "reaction_energy_eV": {"rev-vdW-DF2": 0.49, "r²SCAN+rVV10": 0.45, "optB88-vdW": 0.54, "RPBE": 0.47, "range": "0.09 eV, 18% of their mean size (0.09 eV without RPBE)", "signs": "agree"}, "rates": {"about": "By transition-state theory, at kT/h over the highest in free energy of the top and the two sides, with no tunnelling, diffusion or count of equivalent paths. Where two fragments meet, a constant is per site, and is to be multiplied by both coverages. The adsorbate's atoms vibrate harmonically on a rigid slab, with imaginary modes and those under 50 cm⁻¹ raised to that, which understates the entropy of what is loosely bound.", "°C": [200, 300, 400], "forward": {"rev-vdW-DF2_zero_point_change_to_the_top_eV": -0.21, "rev-vdW-DF2_prefactor_over_the_top_at_300_°C_per_s": "1.8e+13", "log10_rate_constant_per_s": {"rev-vdW-DF2": [4.2, 5.9, 7.0], "r²SCAN+rVV10": [3.7, 5.5, 6.7], "optB88-vdW": [3.7, 5.4, 6.7], "RPBE": [4.9, 6.4, 7.5], "range": [1.2, 1.0, 0.8], "range_without_RPBE": [0.5, 0.5, 0.3]}}, "backward": {"rev-vdW-DF2_zero_point_change_to_the_top_eV": -0.05, "rev-vdW-DF2_prefactor_over_the_top_at_300_°C_per_s": "1.3e+13", "log10_rate_constant_per_s": {"rev-vdW-DF2": [7.6, 8.6, 9.3], "r²SCAN+rVV10": [6.7, 7.9, 8.7], "optB88-vdW": [7.6, 8.7, 9.4], "RPBE": [8.1, 9.0, 9.7], "range": [1.4, 1.1, 1.0], "range_without_RPBE": [0.9, 0.8, 0.7]}}}, "in_rev-vdW-DF2": {"apart": {"CH2NH2*": "C to 1 Cu; N to 1 Cu", "CHNH2*": "C to 2 Cu", "H*": "H to 3 Cu"}, "along_the_path": {"before": {"eV_against_the_top_on_the_structures_mesh": -0.81, "parting_C1–H2_Å": 1.09, "bonded": "C to 1 Cu"}, "top": {"eV_against_the_top_on_the_structures_mesh": 0.0, "parting_C1–H2_Å": 1.51, "bonded": "C to 1 Cu; H to 1 Cu"}, "after": {"eV_against_the_top_on_the_structures_mesh": -0.57, "parting_C1–H2_Å": 2.88, "bonded": "C to 2 Cu; H to 3 Cu"}}, "at_the_top": {"bonds_to_the_slab_Å": {"C1–Cu(s)": [1.94], "H2–Cu(s)": [1.84]}, "own_bonds_Å": {"C1–H3": 1.1, "C1–N4": 1.35, "N4–H5": 1.02, "N4–H6": 1.02}, "bader_charge_e": -0.11, "bader_charges_e": {"C1": 0.31, "H2": -0.13, "H3": 0.04, "N4": -1.12, "H5": 0.4, "H6": 0.39}, "work_function_eV": {"clean": 5.02, "with_it": 3.93}, "d_band_centre_of_the_bonded_atoms_when_clean_eV": -2.44, "largest_move_of_a_slab_atom_Å": 0.16, "wavenumbers_cm-1": "788i 54 68 177 235 390 431 496 660 848 980 1103 1287 1336 1591 3006 3387 3506", "structure_Å": "C1 0.00 0.00 2.04; H2 -0.98 -0.77 1.18; H3 -0.72 0.68 2.51; N4 0.67 -0.73 2.95; H5 1.38 -1.39 2.65; H6 0.38 -0.78 3.92; Cu(s) 0.38 0.08 0.13; Cu(s) -1.00 -2.19 0.01"}}, "run_times": ["a search for a fragment's poses with the learned potential PET-MAD (70 atoms): 126 s on 16 vCPUs (AMD EPYC).", "a search for a step's saddles with the learned potential PET-MAD (70 atoms): 1,132 s on 16 vCPUs (AMD EPYC).", "rev-vdW-DF2 search for a saddle and its ends in our DFT code, with the learned potential PET-MAD choosing the steps, 2 runs (70 atoms): 1,521 to 2,146 s each on 16 vCPUs (Intel Xeon).", "rev-vdW-DF2 relaxation of a slab in our DFT code (64 atoms): 33 s on 16 vCPUs (AMD EPYC).", "rev-vdW-DF2 single point on a slab in our DFT code, with a search for lower electronic states, 3 runs (64 to 70 atoms): 61 to 547 s each on 16 vCPUs (AMD EPYC, Intel Xeon).", "r²SCAN+rVV10 single point on a slab in our DFT code, with a search for lower electronic states, 2 runs (64 to 70 atoms): 156 to 166 s each on 16 vCPUs (AMD EPYC).", "optB88-vdW single point on a slab in our DFT code, with a search for lower electronic states, 2 runs (64 to 70 atoms): 51 to 150 s each on 16 vCPUs (AMD EPYC, Intel Xeon).", "RPBE single point on a slab in our DFT code, with a search for lower electronic states, 2 runs (64 to 70 atoms): 42 to 221 s each on 16 vCPUs (AMD EPYC, Intel Xeon).", "searches for saddles and their ends with a learned potential, and not DFT (70 atoms): 6 s on one shared H100.", "rev-vdW-DF2 force constants of an adsorbate by finite differences in our DFT code (70 atoms): 380 s on 16 vCPUs (AMD EPYC)."]}